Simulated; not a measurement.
{"formula": "FeAsSe", "space_group": "P2_1/c", "property": "Seebeck coefficient against doping and temperature", "of": {"carriers": "holes"}, "method": {"name": "Boltzmann equation at a constant relaxation time, on HSE06's bands with spin–orbit coupling, as our own script fitted them to its levels and r²SCAN's", "program": "The DFT code and BoltzTraP2 26.3.1", "known_error": "In our tests on 16 doped crystals with gaps under 1 eV in r²SCAN, it missed 66 measured coefficients by 20 μV/K in the median, and nine in ten by under 70."}, "notes": ["BoltzTraP2 interpolated the bands from 466 k-points that symmetry leaves distinct, and misses further points near the edges by about 3 meV.", "Each mass is that of one parabolic band with as many holes and the same conductivity or Seebeck coefficient. Those are of the holes alone, and count the undoped crystal's own among them.", "The values without an axis are for grains of all orientations side by side. In so low a symmetry the axes are the conductivity's principal ones, which are found anew at each doping and temperature.", "While one sign of carrier conducts, the coefficient depends on how the relaxation time changes with energy, and not on its length. The second set of values has scattering in proportion to the density of states, which in doped crystals missed measurements by more, nearly always falling short, and sometimes had the wrong sign.", "Doping only moves the Fermi level in the static crystal's bands, which is crude at 10²¹ per cm³. Phonon drag and polarons are left out, and whether the crystal can be so doped or so heated isn't calculated."], "caution": "Some of these results are doubtful; see the notes after them.", "values": {"seebeck_coefficient_microvolt_per_K": null}, "structure": {"cell": {"a": 5.897, "b": 5.838, "c": 5.937, "beta": 112.9}, "sites": [["Fe", "4e", 0.2242, 0.0002, 0.2091], ["As", "4e", 0.3571, 0.6362, 0.123], ["Se", "4e", 0.1558, 0.1313, 0.8218]], "relaxed_in": "r²SCAN", "starting_structure": "a calculated one from the Materials Project"}, "ground_state": {"method": "r²SCAN", "program": "dft", "energy_above_hull_meV_per_atom": 82, "magnetic_order": "none"}, "notes_on_the_results": {"notes": ["The fit to HSE06's levels misses by more than our check allows. So the figures are only a guide, and aren't counted as this crystal's values.", "The bands are r²SCAN's, corrected by a fit to HSE06's own levels at 64 k-points. Near the edges the fit misses a point that is left out of it by about 49 meV, on average.", "The bands have a gap of 1.09 eV, against a gap of 0.56 eV in r²SCAN with spin–orbit coupling.", "Within 0.3 eV of their top, the valence bands have maxima at a point near k = (0.6, 0, −0.31) (2 valleys), at a point near k = (0.43, 0.42, −0.56) (2 valleys, 0.15 eV lower), at the zone-boundary point k = (0.5, 0.5, −0.5) (one valley, 0.18 eV lower) and at the zone-boundary point k = (0, 0.5, 0.5) (one valley, 0.19 eV lower). Here k is in the reciprocal axes of the conventional cell. Near the valence band's top the fit misses one of HSE06's own levels by 118 meV, so a valley there may be only the fit's, and the holes' masses and coefficients may be well off. Near the conduction band's bottom the fit misses one of HSE06's own levels by 32 meV. Valleys with a barrier of under 15 meV between them count as one.", "The undoped crystal's own electrons and holes change the coefficient by 10 μV/K or more up to 10¹⁸ per cm³ at 900 K, and the second set's often at heavier doping and lower temperature too. Those values hang on the gap, and on giving electrons and holes the same relaxation time.", "The undoped values hang on the gap, and the coefficient above all on the assumption that electrons and holes have the same relaxation time. At 600 K they hold only for a perfect crystal, since a real one's defects can outnumber so few carriers. At 600 K the coefficient can be tens of μV/K off, since the sums count no state over 18 kT from the Fermi level. At 300 K the gap is too wide for the sums to give them.", "The highest power factor is sought among the dopings of 10¹⁷ to 10²¹ per cm³ that give the coefficient the carriers' own sign, and leave the Fermi level within 0.5 eV of the gap. At 300, 600 and 900 K it is still rising at one of those limits. At 300 K its coefficient is under 100 μV/K in size, so the carriers' own conduction of heat would leave a poor thermoelectric.", "The remaining notes are on the crystal's structure and ground state.", "At its size, the gap in r²SCAN is typically 20 to 40% too narrow, by our tests, and can be under half the real one."]}, "run_times": {"this_property": ["r²SCAN+SOC single point with band energies, 9 runs (12 atoms, 96 k-points): from 21 s (bands at 10 k-points) to 79 s (bands at 71 k-points) on 16 vCPUs (Intel Xeon), summing to 7.5 min.", "Gaussian-process model of a hybrid's correction to the bands, 5 runs: 1 to 4 s each on 4 vCPUs (AMD EPYC), summing to 14 s.", "HSE06+SOC single point with band energies, 8 runs (12 atoms, 3×3×3 k-mesh, light settings): from 98 s to 2.6 min (both of those: bands at 6 k-points) on 32 vCPUs (Intel Xeon), summing to 17 min.", "BoltzTraP2, band interpolation and Boltzmann transport (12 atoms, 12 bands, 466 irreducible k-points): 7 s on 4 vCPUs (AMD EPYC).", "BoltzTraP2, band interpolation and search for valleys (12 atoms, 12 bands, 466 irreducible k-points): 4 s on 4 vCPUs (AMD EPYC).", "Together these used 11 vCPU-hours."]}}